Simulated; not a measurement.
{"formula": "LaNi6Al6", "space_group": "Immm", "property": "relaxed structure and formation energy", "method": {"name": "r²SCAN", "program": "dft", "known_error": "On alloys and other crystals with few anions or none in our tests, it missed measured formation enthalpies by 0.05 eV per atom and volumes by 1.5% on average. Its competing phases and elements may have used any of our builds. Put on one zero, their energies agreed within 0.13 meV per atom in nine of ten, but about one magnetic run in fifty ended in another state."}, "notes": ["A learned potential took the relaxation's first steps, and DFT finished it. No distortion of lower symmetry was looked for, except any that an order of spins or orbitals brings, so the crystal may be unstable against one.", "The hull is built from a list of measured and predicted phases of these elements, in the same method. Most of those were relaxed by a learned potential and then loosely by DFT, which in a few left the potential's cell as it was.", "In our tests the cohesive energies of 22 transition metals missed by 0.4 eV per atom on average, and a compound carries its elements' errors in proportion.", "The states at the Fermi level are averaged over about 0.1 eV.", "A label such as Ni1 counts that element's sites, in the structure's order.", "The formation energy is relative to double hcp La, ferromagnetic fcc Ni and fcc Al.", "Our list of phases has no other structure of this formula, so none was compared."], "structure": {"cell": {"a": 4.922, "b": 8.41, "c": 8.685}, "sites": [["La", "2a", 0, 0, 0], ["Ni", "4h", 0, 0.2618, 0.5], ["Ni", "8k", 0.25, 0.25, 0.25], ["Al", "4g", 0, 0.3443, 0], ["Al", "4i", 0, 0, 0.3506], ["Al", "4j", 0.5, 0, 0.2051]], "relaxed_in": "r²SCAN", "before_relaxation": {"source": "a guess, made by putting other elements into a known structure and scaling its cell", "space_group": "Immm", "cell": {"a": 5.016, "b": 8.385, "c": 8.737}, "sites": [["La", "2a", 0, 0, 0], ["Ni", "4h", 0, 0.2605, 0.5], ["Ni", "8k", 0.25, 0.25, 0.25], ["Al", "4g", 0, 0.346, 0], ["Al", "4i", 0, 0, 0.3488], ["Al", "4j", 0.5, 0, 0.1955]]}}, "values": {"formation_energy_eV_per_atom": -0.523, "energy_above_hull_meV_per_atom": 121, "cohesive_energy_eV_per_atom": 4.63, "band_gap_eV": 0.0, "states_at_fermi_level_per_eV_per_atom": 0.56, "unenhanced_sommerfeld_coefficient_mJ_per_K2_per_mol_of_atoms": 1.33, "density_g_per_cm3": 6.03, "volume_Å3_per_atom": 13.83, "magnetic_order": "none", "dimensions_of_bonding": 3, "is_polar": false, "nearest_neighbours_Å": {"Ni–Ni": 2.46, "Ni–Al": 2.47, "La–Al": 2.9}, "neighbours": {"La": "8 Al (2 at 2.90, 4 at 3.04 and 2 at 3.05 Å) and 12 Ni (4 at 3.17 and 8 at 3.26 Å)", "Ni1": "4 Ni at 2.50 Å, 6 Al (2 at 2.56, 2 at 2.62 and 2 at 2.68 Å) and 2 La at 3.17 Å [distorted icosahedron]", "Ni2": "4 Ni (2 at 2.46 and 2 at 2.50 Å), 6 Al (2 at 2.47, 2 at 2.59 and 2 at 2.62 Å) and 2 La at 3.26 Å [icosahedron]", "Al1": "6 Ni at 2.62 Å, 7 Al (1 at 2.62, 2 at 2.88 and 4 at 3.07 Å) and 1 La at 2.90 Å", "Al2": "6 Ni (2 at 2.56 and 4 at 2.59 Å), 7 Al (1 at 2.59, 2 at 2.77 and 4 at 3.07 Å) and 1 La at 3.05 Å", "Al3": "6 Ni (4 at 2.47 and 2 at 2.68 Å), 4 Al (2 at 2.77 and 2 at 2.88 Å) and 2 La at 3.04 Å [distorted icosahedron]"}, "lowest_mixture_of_other_formulas": [{"formula": "NiAl", "space_group": "Pm-3m", "share_of_atoms": 0.615, "formation_energy_eV_per_atom": -0.676, "structure_is_from": "the Materials Project"}, {"formula": "LaNi2Al3", "space_group": "Cmcm", "share_of_atoms": 0.231, "formation_energy_eV_per_atom": -0.654, "structure_is_from": "the Materials Project"}, {"formula": "LaNi2Al", "space_group": "R-3m", "share_of_atoms": 0.154, "formation_energy_eV_per_atom": -0.5, "structure_is_from": "Alexandria"}], "energy_above_that_mixture_meV_per_atom": 121}, "notes_on_the_results": {"notes": ["No lower state came from starting with parallel or opposed spins."]}, "run_times": {"relaxation_and_ground_state": ["The learned potential PET-OMat, first guess at the structure, which DFT may not use (13 atoms): 10 s on 4 vCPUs (AMD EPYC).", "r²SCAN single point, 6 runs (13 atoms): from 8 s (180 k-points, light settings) to 21 s (180 k-points, spin-polarised, light settings) on 4 vCPUs (AMD EPYC), summing to 98 s.", "r²SCAN single point, 5 runs: from 8 s (13 atoms, 500 k-points) to 15 s (13 atoms, 180 k-points, spin-polarised, light settings) on 16 vCPUs (AMD EPYC), summing to 63 s.", "r²SCAN relaxation, 2 runs (13 atoms): 11 s (500 k-points, 4 steps) and 12 s (256 k-points, 7 steps) on 16 vCPUs (AMD EPYC).", "r²SCAN single point with band energies (13 atoms, 256 k-points, bands at 228 k-points): 17 s on 16 vCPUs (AMD EPYC).", "Together these used 35 vCPU-minutes."]}}